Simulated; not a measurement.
{"formula": "MnS2", "space_group": "Pa-3", "property": "the elastic constants, and the bulk, shear and Young's moduli", "method": {"name": "small strains, starting from the crystal as relaxed in BEEF-vdW", "program": "VASP 6.6.1", "run_in": "BEEF-vdW", "as_run": ["VASP strained the relaxed crystal, in BEEF-vdW."], "in_general": "The cell is strained slightly along each independent direction, its atoms are relaxed, and the elastic constants are read from the stresses, in the ground state's own method and magnetic order. The moduli are Hill's means for a dense polycrystal at 0 K. They say how a perfect crystal gives at first, and nothing of when it yields or breaks. Our DFT code, VASP or ABINIT gives the forces and stresses, and our own scripts fit the constants to them. Outside our DFT code they also relax the atoms, and they correct VASP's stress for its cutoff."}, "notes": ["VASP strained the relaxed crystal, in BEEF-vdW."], "values": {"bulk_modulus_in_GPa": 55, "shear_modulus_in_GPa": 33, "Young's_modulus_in_GPa": 83}, "structure": {"cell": {"a": 6.109}, "sites": [["Mn", "4a", 0, 0, 0], ["S", "8c", 0.4007, 0.4007, 0.4007]], "relaxed_in": "BEEF-vdW", "starting_structure": "a measured one from the Crystallography Open Database"}, "notes_on_the_results": {"notes": ["Elastic constants in GPa (atoms relaxed under strains of about 1%, averaged over magnetic domains): C₁₁ = 99.5, C₁₂ = 32.8, C₄₄ = 33.3.", "A polycrystal, by Hill's mean: bulk modulus 55.0 GPa, shear modulus 33.3 GPa, Young's modulus 83.2 GPa, Poisson's ratio 0.25."]}, "run_times": {"this_calculation": ["The learned potential PET-OMat, finite-difference Hessian to precondition DFT's relaxation, 7 runs (24 atoms): 10 to 11 s each on 4 vCPUs (Intel Xeon), summing to 75 s.", "VASP, BEEF-vdW relaxation in a fixed cell for the elastic constants, 7 runs (24 atoms, 144 k-points, spin-polarised): from 19 min to 41 min (both of those: 3 steps) on 32 vCPUs, summing to 3.2 h.", "Together these used 101 vCPU-hours."]}}